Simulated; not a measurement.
{"series": "Al0.67Sc0.33N with n B on cation sites, in a cell of 48 formula units, as a film at -2% strain", "what_changes": "the number n", "about": "These values are gathered from the members' own records, and the series may have further members that aren't given here. A pair of members is compared in the methods that have both. The methods disagree on it if two put it in opposite orders, each by more than any stated margin, and it's otherwise too close to tell if one is within that margin. Signs are counted likewise. A percentage is null where the mean size is within the margin. Agreement between methods doesn't show that they're right.", "quantities": [{"quantity": "the wurtzite phase's gap, in eV", "methods_and_checks": ["DFT, from structures that the learned potential PET-MAD proposed. Each semilocal functional has its own relaxations, and any other method is a single point on those of r²SCAN+rVV10. A film is a bulk cell, strained from its own composition's stress-free wurtzite phase. The gap counts a defect's level. The nearest checks against measurements follow. The HSE06 gap, against AlScN, AlBN, AlYN and ZnMgO films: 12% off on 13 values (mark 10%); the changes are 39% off; 7 of 8 go the right way. This missed our marks."], "members": [{"member": "n = 0 (Al32Sc16N48)", "r²SCAN+rVV10": 3.93, "r²SCAN": 3.96, "PBEsol": 3.48, "LDA": 3.45, "HSE06": 4.85}, {"member": "n = 4 (Al28Sc16B4N48)", "r²SCAN+rVV10": 2.94, "r²SCAN": 2.94, "PBEsol": 2.51, "LDA": 2.5, "HSE06": 3.81}, {"member": "n = 8 (Al24Sc16B8N48)", "r²SCAN+rVV10": 2.53, "r²SCAN": 2.51, "PBEsol": 2.27, "LDA": 2.25, "HSE06": 3.38}], "agreement": {"margin": 0.03, "all methods": {"on_each_member's_sign": {"agree": 3, "disagree": 0}, "on_each_pair's_order": {"agree": 3, "disagree": 0}}, "r²SCAN against r²SCAN+rVV10": {"on_each_member's_sign": {"agree": 3, "disagree": 0}, "on_each_pair's_order": {"agree": 3, "disagree": 0}, "mean_difference": 0.00333, "mean_absolute_difference_as_percent_of_the_mean_size": 0.5, "mean_absolute_difference_in_changes_between_members_as_percent_of_their_mean_size": 3.6}, "PBEsol against r²SCAN+rVV10": {"on_each_member's_sign": {"agree": 3, "disagree": 0}, "on_each_pair's_order": {"agree": 3, "disagree": 0}, "mean_difference": -0.38, "mean_absolute_difference_as_percent_of_the_mean_size": 12.1, "mean_absolute_difference_in_changes_between_members_as_percent_of_their_mean_size": 13.6}, "LDA against r²SCAN+rVV10": {"on_each_member's_sign": {"agree": 3, "disagree": 0}, "on_each_pair's_order": {"agree": 3, "disagree": 0}, "mean_difference": -0.4, "mean_absolute_difference_as_percent_of_the_mean_size": 12.8, "mean_absolute_difference_in_changes_between_members_as_percent_of_their_mean_size": 14.3}, "HSE06 against r²SCAN+rVV10": {"on_each_member's_sign": {"agree": 3, "disagree": 0}, "on_each_pair's_order": {"agree": 3, "disagree": 0}, "mean_difference": 0.88, "mean_absolute_difference_as_percent_of_the_mean_size": 28.1, "mean_absolute_difference_in_changes_between_members_as_percent_of_their_mean_size": 5.0}}}, {"quantity": "the barrier to uniform reversal by the layered hexagonal structure, in meV per formula unit", "methods_and_checks": ["DFT, from structures that the learned potential PET-MAD proposed. Each semilocal functional has its own relaxations, and any other method is a single point on those of r²SCAN+rVV10. A film is a bulk cell, strained from its own composition's stress-free wurtzite phase. A barrier is its top over the starting state, so it leaves out the larger climb from any lower structure on the way. Barriers have no measured values. The nearest checks against measurements follow, for r²SCAN+rVV10. The steepest slope of a uniform reversal's energy against its polarisation, in stress-free cells, against alloy films' coercive fields: 4.0 times as large on 9 values (mark 50%). This missed our marks. In clamped AlScN it's 6 times. Films switch by nuclei and moving walls. That slope's relative changes, against those of coercive fields: the changes are 39% off; 12 of 14 go the right way. This met our marks."], "members": [{"member": "n = 0 (Al32Sc16N48)", "r²SCAN+rVV10": 378.6, "r²SCAN": 389.2, "PBEsol": 330.1, "LDA": 325.5, "HSE06": 374.9}, {"member": "n = 4 (Al28Sc16B4N48)", "r²SCAN+rVV10": 297.0, "r²SCAN": 306.7, "PBEsol": 252.6, "LDA": 247.4, "HSE06": 297.7}, {"member": "n = 8 (Al24Sc16B8N48)", "r²SCAN+rVV10": 291.6, "r²SCAN": 295.6, "PBEsol": 264.6, "LDA": 266.3, "HSE06": 293.2}], "agreement": {"margin": 2.0, "all methods": {"on_each_member's_sign": {"agree": 3, "disagree": 0}, "on_each_pair's_order": {"agree": 2, "disagree": 1}}, "r²SCAN against r²SCAN+rVV10": {"on_each_member's_sign": {"agree": 3, "disagree": 0}, "on_each_pair's_order": {"agree": 3, "disagree": 0}, "mean_difference": 8.1, "mean_absolute_difference_as_percent_of_the_mean_size": 2.5, "mean_absolute_difference_in_changes_between_members_as_percent_of_their_mean_size": 7.6}, "PBEsol against r²SCAN+rVV10": {"on_each_member's_sign": {"agree": 3, "disagree": 0}, "on_each_pair's_order": {"agree": 2, "disagree": 1}, "mean_difference": -40.0, "mean_absolute_difference_as_percent_of_the_mean_size": 12.4, "mean_absolute_difference_in_changes_between_members_as_percent_of_their_mean_size": 24.7}, "LDA against r²SCAN+rVV10": {"on_each_member's_sign": {"agree": 3, "disagree": 0}, "on_each_pair's_order": {"agree": 2, "disagree": 1}, "mean_difference": -42.7, "mean_absolute_difference_as_percent_of_the_mean_size": 13.2, "mean_absolute_difference_in_changes_between_members_as_percent_of_their_mean_size": 32.0}, "HSE06 against r²SCAN+rVV10": {"on_each_member's_sign": {"agree": 3, "disagree": 0}, "on_each_pair's_order": {"agree": 3, "disagree": 0}, "mean_difference": -0.467, "mean_absolute_difference_as_percent_of_the_mean_size": 0.6, "mean_absolute_difference_in_changes_between_members_as_percent_of_their_mean_size": 6.1}}}, {"quantity": "the barrier on the lowest free path found, in meV per formula unit", "methods_and_checks": ["DFT, from structures that the learned potential PET-MAD proposed. Each semilocal functional has its own relaxations, and any other method is a single point on those of r²SCAN+rVV10. A film is a bulk cell, strained from its own composition's stress-free wurtzite phase. A barrier is its top over the starting state, so it leaves out the larger climb from any lower structure on the way. On a free path the rows of atoms needn't reverse in step, so its barrier depends on the cell's size. The main method is r²SCAN+rVV10. The other methods have only the saddle that is highest in the main one. Barriers have no measured values. The nearest checks against measurements follow, for r²SCAN+rVV10. The steepest slope of a uniform reversal's energy against its polarisation, in stress-free cells, against alloy films' coercive fields: 4.0 times as large on 9 values (mark 50%). This missed our marks. In clamped AlScN it's 6 times. Films switch by nuclei and moving walls. That slope's relative changes, against those of coercive fields: the changes are 39% off; 12 of 14 go the right way. This met our marks."], "members": [{"member": "n = 0 (Al32Sc16N48)", "r²SCAN+rVV10": 70.1, "r²SCAN": 65.4, "PBEsol": 67.8, "LDA": 71.6, "HSE06": 63.3}, {"member": "n = 4 (Al28Sc16B4N48)", "r²SCAN+rVV10": 49.9, "r²SCAN": 47.7, "PBEsol": 45.3, "LDA": 46.6, "HSE06": 46.5}, {"member": "n = 8 (Al24Sc16B8N48)", "r²SCAN+rVV10": 55.8, "r²SCAN": 56.3, "PBEsol": 52.9, "LDA": 53.2, "HSE06": 57.8}], "agreement": {"margin": 2.0, "all methods": {"on_each_member's_sign": {"agree": 3, "disagree": 0}, "on_each_pair's_order": {"agree": 3, "disagree": 0}}, "r²SCAN against r²SCAN+rVV10": {"on_each_member's_sign": {"agree": 3, "disagree": 0}, "on_each_pair's_order": {"agree": 3, "disagree": 0}, "mean_difference": -2.13, "mean_absolute_difference_as_percent_of_the_mean_size": 4.2, "mean_absolute_difference_in_changes_between_members_as_percent_of_their_mean_size": 25.7}, "PBEsol against r²SCAN+rVV10": {"on_each_member's_sign": {"agree": 3, "disagree": 0}, "on_each_pair's_order": {"agree": 3, "disagree": 0}, "mean_difference": -3.27, "mean_absolute_difference_as_percent_of_the_mean_size": 5.6, "mean_absolute_difference_in_changes_between_members_as_percent_of_their_mean_size": 11.4}, "LDA against r²SCAN+rVV10": {"on_each_member's_sign": {"agree": 3, "disagree": 0}, "on_each_pair's_order": {"agree": 3, "disagree": 0}, "mean_difference": -1.47, "mean_absolute_difference_as_percent_of_the_mean_size": 4.2, "mean_absolute_difference_in_changes_between_members_as_percent_of_their_mean_size": 23.8}, "HSE06 against r²SCAN+rVV10": {"on_each_member's_sign": {"agree": 3, "disagree": 0}, "on_each_pair's_order": {"agree": 3, "disagree": 0}, "mean_difference": -2.73, "mean_absolute_difference_as_percent_of_the_mean_size": 6.9, "mean_absolute_difference_in_changes_between_members_as_percent_of_their_mean_size": 43.6}}}, {"quantity": "the polarisation that reverses by the layered hexagonal structure, in μC/cm²", "methods_and_checks": ["DFT, from structures that the learned potential PET-MAD proposed. Each semilocal functional has its own relaxations, and any other method is a single point on those of r²SCAN+rVV10. A film is a bulk cell, strained from its own composition's stress-free wurtzite phase. The nearest checks against measurements follow, for r²SCAN+rVV10. The polarisation, against the remanent one of AlScN, AlBN, AlYN, AlGdN, GaScN and ZnMgO films: 7% off on 15 values (mark 10%); the changes are 37% off; 6 of 6 go the right way. This met our marks."], "members": [{"member": "n = 0 (Al32Sc16N48)", "r²SCAN+rVV10": 123.3, "r²SCAN": 123.6, "PBEsol": 122.1, "LDA": 123.2}, {"member": "n = 4 (Al28Sc16B4N48)", "r²SCAN+rVV10": 111.8, "r²SCAN": 112.3, "PBEsol": 110.1, "LDA": 110.8}, {"member": "n = 8 (Al24Sc16B8N48)", "r²SCAN+rVV10": 113.2, "r²SCAN": 113.5, "PBEsol": 111.4, "LDA": 112.3}], "agreement": {"margin": 0.3, "all methods": {"on_each_member's_sign": {"agree": 3, "disagree": 0}, "on_each_pair's_order": {"agree": 3, "disagree": 0}}, "r²SCAN against r²SCAN+rVV10": {"on_each_member's_sign": {"agree": 3, "disagree": 0}, "on_each_pair's_order": {"agree": 3, "disagree": 0}, "mean_difference": 0.367, "mean_absolute_difference_as_percent_of_the_mean_size": 0.3, "mean_absolute_difference_in_changes_between_members_as_percent_of_their_mean_size": 1.7}, "PBEsol against r²SCAN+rVV10": {"on_each_member's_sign": {"agree": 3, "disagree": 0}, "on_each_pair's_order": {"agree": 3, "disagree": 0}, "mean_difference": -1.57, "mean_absolute_difference_as_percent_of_the_mean_size": 1.3, "mean_absolute_difference_in_changes_between_members_as_percent_of_their_mean_size": 5.2}, "LDA against r²SCAN+rVV10": {"on_each_member's_sign": {"agree": 3, "disagree": 0}, "on_each_pair's_order": {"agree": 3, "disagree": 0}, "mean_difference": -0.667, "mean_absolute_difference_as_percent_of_the_mean_size": 0.6, "mean_absolute_difference_in_changes_between_members_as_percent_of_their_mean_size": 7.8}}}]}